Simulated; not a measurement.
{"formula": "RbIn2SnBr5", "space_group": "Cmc2_1", "property": "orbital make-up of the electronic states", "method": {"name": "r²SCAN+rVV10, with Löwdin's projections of the states", "program": "our DFT code", "known_error": "In our tests on 61 crystals, our DFT code and VASP agreed within 0.05 eV on a centre and 1 point on a share nine times in ten, but another choice of orbitals often changes a share by 10 to 60% of itself, and typically moves a centre by 0.1 eV, or by 0.3 for an early metal's d and 0.7 for a metal's p."}, "notes": ["Our DFT code projects the states on free atoms' orbitals, made orthogonal by Löwdin's method, and our own script averages over energy, so counts and shares are approximate.", "A shell's centre is the mean energy of the middle 80% of its filled states, over all its element's atoms, and its marks are the means around their 10% and 90% points. Its count includes its share of the bonds, so a formally empty shell has one too.", "Energies are from the valence-band top, and states are counted down to −17 eV. A shell may have gaps between its marks, so its centre is a mean and needn't be a level. Weight in a distant band can pull a mark far out, and the centre too.", "The shares of the highest filled and the lowest empty state are means over any states that are degenerate with them. Those within 0.3 eV can differ, since a flatter band nearby can outweigh that state.", "The rest of the states lies in shells that aren't named, such as most elements' outer s, or in no orbital, as between the atoms. Most metals' empty p shells aren't projected on, so their neighbours' counts and shares take in part of that weight.", "These states are calculated without spin–orbit coupling, which would split Br 4p, In 5p, Rb 4p and Sn 5p.", "The remaining notes are on the crystal's structure and ground state.", "The gap of a halide in r²SCAN+rVV10 is typically 25 to 35% too narrow, by our tests."], "values": {"filled_shells": {"Rb 4p": {"electrons_per_atom": 6.0, "centre_eV": -10.85, "lower_mark_eV": -11.0, "upper_mark_eV": -10.8}, "In 5s": {"electrons_per_atom": 1.9, "centre_eV": -2.54, "lower_mark_eV": -4.7, "upper_mark_eV": -0.3}, "In 5p": {"electrons_per_atom": 0.9, "centre_eV": null, "lower_mark_eV": null, "upper_mark_eV": -1.3}, "Sn 5s": {"electrons_per_atom": 2.0, "centre_eV": -5.35, "lower_mark_eV": -7.2, "upper_mark_eV": -0.6}, "Sn 5p": {"electrons_per_atom": 1.4, "centre_eV": null, "lower_mark_eV": null, "upper_mark_eV": -2.6}, "Br 4p": {"electrons_per_atom": 5.4, "centre_eV": -2.55, "lower_mark_eV": -4.1, "upper_mark_eV": -1.2}}, "shares_within_0.3_eV_of_the_valence_band_top_percent": {"Br 4p": 50, "In 5s": 42, "Sn 5s": 3, "In 5p": 3, "Sn 5p": 1, "the rest": 2}, "shares_within_0.3_eV_of_the_conduction_band_bottom_percent": {"Sn 5p": 52, "In 5p": 25, "Br 4p": 8, "In 5s": 2, "the rest": 14}, "shares_of_the_highest_filled_state_percent": {"Br 4p": 50, "In 5s": 46, "In 5p": 1, "Sn 5p": 1, "the rest": 1}, "shares_of_the_lowest_empty_state_percent": {"Sn 5p": 52, "In 5p": 25, "Br 4p": 4, "In 5s": 3, "the rest": 16}}, "structure": {"cell": {"a": 4.358, "b": 19.054, "c": 16.622}, "sites": [["Rb", "4a", 0, 0.0628, 0], ["In", "4a", 0, 0.3506, 0.1696], ["In", "4a", 0, 0.4472, 0.7762], ["Sn", "4a", 0, 0.2441, 0.3843], ["Br", "4a", 0, 0.0319, 0.6652], ["Br", "4a", 0, 0.0954, 0.4116], ["Br", "4a", 0, 0.239, 0.0049], ["Br", "4a", 0, 0.2643, 0.7579], ["Br", "4a", 0, 0.4051, 0.3538]], "relaxed_in": "r²SCAN+rVV10", "starting_structure": "a calculated one from the Alexandria database"}, "ground_state": {"method": "r²SCAN+rVV10", "program": "our DFT code", "energy_above_hull_meV_per_atom": 117, "magnetic_order": "none"}, "notes_on_the_results": {"notes": ["Part of In 5p lies far down, among the s bands, which pull its lower mark down to −14.8 eV, and can pull its centre too, which comes out at −4.46 eV, so neither is given as a value.", "Part of Sn 5p lies far down, among the s bands, which pull its lower mark down to −13.9 eV, and can pull its centre too, which comes out at −4.46 eV, so neither is given as a value.", "The highest energy at which Rb 4p holds most of the states is −10.72 eV, and the next band begins 3.80 eV above that."]}, "run_times": {"this_property": ["Our DFT code, r²SCAN+rVV10 single point with density of states (18 atoms, 108 k-points, 676-point k-mesh for the density of states): 94 s on 16 vCPUs (AMD EPYC)."]}}